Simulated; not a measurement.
{"formula": "K4GeO4", "space_group": "P-1", "property": "lattice thermal conductivity", "of": {"temperature_K": 600}, "method": {"name": "the phonons' Boltzmann equation with three-phonon, four-phonon and isotope scattering, and wave-like tunnelling between branches, on forces from r²SCAN", "program": "The DFT code, phono3py 4.13 and FourPhonon 1.3, with our own scripts for the force constants", "known_error": "In our tests near 300 K, some in PBEsol, crystals that were too anharmonic for this method or had imaginary modes came out at 0.3 to 4 times the measured value."}, "notes": ["An element's sites are numbered in the order in which the structure lists them.", "Wavevectors q are in the reciprocal axes of the conventional cell.", "The remaining notes are on the crystal's structure and ground state.", "The gap in r²SCAN is typically 20 to 30% too narrow, by our tests."], "caution": "Some of these results are doubtful; see the notes after them.", "values": {"conductivity_W_per_m_K": null}, "structure": {"cell": {"a": 6.319, "b": 6.419, "c": 9.308, "alpha": 72.42, "beta": 80.19, "gamma": 66.5}, "sites": [["K", "2i", 0.2175, 0.4641, 0.1254], ["K", "2i", 0.2466, 0.2701, 0.5367], ["K", "2i", 0.2504, 0.9177, 0.3474], ["K", "2i", 0.2803, 0.0023, 0.9428], ["Ge", "2i", 0.2626, 0.6579, 0.7487], ["O", "2i", 0.0435, 0.7926, 0.8767], ["O", "2i", 0.1105, 0.6693, 0.6015], ["O", "2i", 0.4337, 0.3634, 0.8398], ["O", "2i", 0.4415, 0.8268, 0.6849]], "relaxed_in": "r²SCAN", "starting_structure": "a measured one from the Crystallography Open Database"}, "ground_state": {"method": "r²SCAN", "program": "dft", "energy_above_hull_meV_per_atom": 0, "magnetic_order": "none"}, "notes_on_the_results": {"notes": ["The conductivity isn't settled, since at 600 K the calculated widths of its phonons are on average 13.4% of their frequencies, and we trust this perturbation theory only up to 8%. Without four-phonon scattering, whose calculated rates are unsure once they are so high, the mean width would be 8.9%. The fitted force constants give no imaginary phonon.", "The solution itself came to 0.80 W/(m K), as a mean over directions. That and the figures below may be far off, and count as no values. In our tests, crystals that were too anharmonic mostly came out at 0.4 to 0.9 times their measured conductivities, but CuI at 4 times. The force constants were fitted to the forces in 142 randomly displaced supercells, with Born charges found by perturbation theory with r²SCAN.", "By direction, the solution came to 0.85 W/(m K) along a, 0.76 along b and 0.81 along c, and its principal values are 0.73, 0.76 and 0.91. The lowest lies 46° from c.", "The heat capacity is 2.16 MJ/(m³ K). In displacements as large as classical thermal motion's, the cubic forces are 28% of the harmonic ones. The strongest bonds set that figure, which says little of a loosely held atom. Over all the modes, most of which carry little heat, the phonons' widths are on average 13.4% of their frequencies, and would be 8.9% without four-phonon scattering. Four-phonon collisions make 29% of the scattering of those that carry the heat.", "Half of the heat is carried by phonons below 44 cm⁻¹, and nine tenths below 197, in a spectrum that reaches 728 and whose widest gap runs from 416 to 648. Half is carried by free paths of over 2.3 nm, in modes that hold 0.91% of the heat capacity. Half is carried by phonons that are faster than 2.3 km/s, and half by those that live longer than 0.98 ps. These medians follow whichever modes still carry the heat, so more scattering can raise them.", "By frequency, in steps of 50 cm⁻¹ from zero, the shares of the heat are 56, 19, 10, 6, 1, 0, 1 and 4%, with 4% above 400. By branch, counted from the lowest at each wavevector, the first 6 carry 19, 28, 17, 2, 2 and 2%, and the other 48 together 30%.", "These are the 8 modes with the largest shares of the heat on this mesh of 405 wavevectors, each with its number of equivalent wavevectors, its frequency, speed and lifetime, and their joint share: branch 3 at q = (1/9, 0, 0), ×2, 31 cm⁻¹, 5.0 km/s, 3.8 ps, 3.3%; branch 2 at q = (1/9, 1/9, 0), ×2, 19 cm⁻¹, 2.6 km/s, 11 ps, 2.8%; branch 3 at q = (0, 0, 1/5), ×2, 33 cm⁻¹, 4.4 km/s, 2.6 ps, 2.1%; branch 2 at q = (0, 1/9, 0), ×2, 18 cm⁻¹, 2.7 km/s, 7.8 ps, 2.0%; branch 2 at q = (1/9, 0, 0), ×2, 17 cm⁻¹, 3.0 km/s, 5.9 ps, 1.9%; branch 1 at q = (0, 1/9, 0), ×2, 15 cm⁻¹, 2.9 km/s, 6.1 ps, 1.8%; branch 1 at q = (0, 0, 1/5), ×2, 16 cm⁻¹, 3.1 km/s, 3.6 ps, 1.5%; branch 2 at q = (0, 1/9, 1/5), ×2, 22 cm⁻¹, 2.7 km/s, 4.9 ps, 1.4%. The modes nearest Γ also stand for the longer waves that the mesh misses, so their shares, and those of the lowest frequencies, depend on the mesh. The four-phonon rates are sampled at random, so the lifetime and share of a mode that is scattered mostly that way can be far off.", "It would be 18% higher without four-phonon scattering, the same with one isotope of each element, and the same by relaxation times, which treat every collision as resisting the flow. Tunnelling between modes gives 63% of it, or 0.50 W/(m K), which is left out of the shares of the heat above. Our own correction for the longest sound waves, which phono3py's mesh samples poorly, gives 5% of the conductivity. In grains of 100 nm, whose walls scatter every phonon, it is 0.78 W/(m K), or 98% as much. That includes 0.50 W/(m K) of tunnelling, which was calculated again with the walls' scattering added to the modes' widths. Of the heat in those grains, tunnelling aside, half is carried below 47 cm⁻¹ and nine tenths below 207, and the lowest three branches carry 62%. With tunnelling, the conductivity within such a grain is 0.83 W/(m K) along a, 0.74 along b and 0.80 along c. Tunnelling isn't calculated again for the mean values without four-phonon scattering and with one isotope of each element, but is held at 0.50 W/(m K).", "By the fitted force constants, the lowest optical mode at Γ is 61 cm⁻¹, with 79% of its kinetic energy on K (37% on K2 and 18% on K4) and 17% on O; and the lowest mode of the waves that double the cell, at q = (0, 0, 1/2), is 35 cm⁻¹, with 50% of its kinetic energy on K (22% on K1 and 19% on K4), 26% on O (12% on O3) and 24% on Ge. Under 40 cm⁻¹ the fit can be off by tens of cm⁻¹, and can hide a weak instability. A mode can be low because its atoms are heavy, so these shares needn't show which atom is held most loosely.", "At 600 K its phonons are strongly damped. Heat then also shifts their frequencies, which is left out, and can change the value by a third or more.", "A separate calculation of its harmonic spectrum, by frozen waves, found no imaginary mode at its own wavevectors."]}, "run_times": {"this_property": ["Drawing of randomly displaced supercells: 3 s on 4 vCPUs (AMD EPYC).", "r²SCAN single point, 88 runs: from 6 s (72 atoms, 4 k-points) to 26 s (90 atoms, 4 k-points) on 16 vCPUs, summing to 19 min.", "r²SCAN single point, 58 runs: from 11 s (54 atoms, 2 k-points) to 26 s (72 atoms, 2 k-points) on 4 vCPUs (AMD EPYC), summing to 20 min.", "r²SCAN DFPT permittivity and Born charges with their ground state (18 atoms, 32 k-points, further k-points of its own for the field's response): 26 s on 16 vCPUs (AMD EPYC).", "phono3py and FourPhonon, phonon Boltzmann transport with three-phonon scattering and randomly sampled four-phonon processes, after a fit of force constants to given forces (18 atoms, 405 three-phonon q-points): 14 min on 16 vCPUs (AMD EPYC).", "Together these used 10 vCPU-hours."]}}